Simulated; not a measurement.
{"formula": "Ni(NO3)3", "space_group": "Ima2", "property": "Bader charges", "method": {"name": "r²SCAN+U (U = 2.4 eV on Ni), with Bader's analysis of the density", "program": "our DFT code", "known_error": "In our tests on over 100 crystals, our DFT code's and VASP's mean charges of an element differed by 0.01 e in the median, and by about 0.3 e at most, in perchlorates, where our DFT code's match a calculation with all the electrons."}, "notes": ["Sites are numbered by element in the order of the structure's list, and are given only where an element's atoms differ by 0.05 e or more.", "A Bader charge is not an oxidation state: in a salt it's usually smaller, and in an alloy it also counts how the atoms share the space.", "Our own script averages the atoms' charges, and gives any maximum of the density on a bond between two like atoms of a non-metal or metalloid to those atoms.", "Electrons between the atoms, as in an electride, count as an atom's unless the density has a maximum there.", "The remaining notes are on the crystal's structure and ground state.", "r²SCAN+U can choose the wrong magnetic order, or give one to a crystal that really has none."], "caution": "The crystal's structure or ground state is in some doubt; see the notes after the results.", "structure": {"cell": {"a": 11.747, "b": 8.186, "c": 8.562}, "sites": [["Ni", "4a", 0, 0, 0], ["N", "4b", 0.25, 0.0018, 0.0025], ["N", "8c", 0.0023, 0.7234, 0.2304], ["O", "4b", 0.25, 0.6445, 0.515], ["O", "8c", 0.0449, 0.6445, 0.6807], ["O", "8c", 0.0471, 0.6792, 0.3593], ["O", "8c", 0.0711, 0.1472, 0.6645], ["O", "8c", 0.1598, 0.0878, 0.9957]], "relaxed_in": "r²SCAN+U (U = 2.4 eV on Ni)", "starting_structure": "a calculated one from the Alexandria database"}, "values": {"mean_charges_e": {"Ni": 1.5, "N": 0.93, "O": -0.48}, "charges_of_unlike_sites_e": {"O1": -0.37, "O2": -0.52, "O3": -0.52, "O4": -0.4, "O5": -0.52}, "mean_basin_volumes_Å3": {"Ni": 8.3, "N": 5.8, "O": 14.1}}, "ground_state": {"method": "r²SCAN+U", "program": "our DFT code", "energy_above_hull_meV_per_atom": 51, "magnetic_order": "ferromagnetic"}, "notes_on_the_results": {"notes": ["The basins leave out 26% of the cell, where the density is under 0.001 electrons per bohr³.", "The remaining notes are on the crystal's structure and ground state.", "The crystal's relaxation began in space group Cc with 26 atoms in the primitive cell, and ended within 0.03 Å of the higher symmetry of space group Ima2.", "The crystal comes out as a metal with its U, which suits insulators: a U favours moments, and an order of charges or orbitals that would open a gap can be missed."]}, "run_times": {"this_property": ["Our DFT code, r²SCAN+U single point with Bader charges (26 atoms, 6×6×6 k-mesh, spin-polarised): 3.5 min on 16 vCPUs (AMD EPYC)."]}}